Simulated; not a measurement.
{"formula": "SrZn11Al", "space_group": "C2/m", "property": "optical response and colour of a metal", "method": {"name": "r²SCAN", "program": "dft", "known_error": "In our tests on 21 metals, its reflectance near 633 nm missed the measured one by 4 percentage points in the median, but by 19 to 28 in copper, TiN and AuAl₂, and in an earlier test by 38 in VN."}, "notes": ["The spectrum is that of independent particles, without local fields or spin–orbit coupling. The free electrons' damping isn't calculated, but taken as 0.1 eV. The transitions between bands are smeared by 0.1 eV, and their lifetimes, which would smooth peaks and dips, are left out.", "A reflectance is a flat surface's at normal incidence, and the colour is that of its mirror reflection in daylight. They and ε are means over polarisations. The film is free-standing and has that mean ε, and the sunlight is AM1.5G. The sphere is far smaller than the wavelength, and a value for a range is a mean over photon energy.", "The lowest plasmon is taken as the first energy at which ε₁ rises through zero with an ε₂ under 2, or under 5 if that zero is sharp. The strongest peak of energy loss can lie far higher. Over 8 eV ε₁ often grazes zero, so the plasmon can be many eV wide, and another zero could have counted. Its energy hasn't been tested against measurement."], "structure": {"cell": {"a": 5.213, "b": 12.621, "c": 6.848, "beta": 112.46}, "sites": [["Sr", "2a", 0, 0, 0], ["Zn", "2c", 0, 0, 0.5], ["Zn", "4e", 0.25, 0.25, 0], ["Zn", "8j", 0.1155, 0.3846, 0.2265], ["Zn", "8j", 0.1774, 0.1787, 0.3565], ["Al", "2d", 0, 0.5, 0.5]], "relaxed_in": "r²SCAN", "starting_structure": "a calculated one from the Alexandria database"}, "values": {"unscreened_plasma_energy_of_free_electrons_eV": 5.58, "least_unscreened_plasma_energy_over_polarisations_eV": 4.66, "polarisation_of_plasmon_and_onset": "in the direction in which the crystal conducts best", "lowest_plasmon_eV": 12.07, "interband_onset_eV": null, "reflectance_percent": {"450 nm": 76, "550 nm": 76, "633 nm": 75, "650 nm": 75}, "permittivity_at_633_nm": {"ε1": -23, "ε2": 37}, "interband_ε2": {"0.5 eV": 84, "0.75 eV": 77, "1 eV": 68, "1.25 eV": 55, "1.5 eV": 52, "2 eV": 35, "3 eV": 12, "5 eV": 3.3}, "plasmonic_quality_−ε1/ε2_at_633_nm": 0.61, "colour_CIELAB": {"L*": 90, "a*": -1, "b*": -1, "C*": 1}, "sunlight_absorbed_by_an_opaque_piece_percent": 25, "daylight_through_a_10_nm_film_percent": 11, "width_of_hyperbolic_range_eV": 0.0, "absorption_of_a_small_sphere_in_water_um2_per_um3": {"400 to 700 nm": 7.5, "700 to 1350 nm": 2.5}, "mean_interband_ε2_from_800_to_2500_nm": 66}, "ground_state": {"method": "r²SCAN", "program": "dft", "energy_above_hull_meV_per_atom": 76, "magnetic_order": "none"}, "notes_on_the_results": {"notes": ["The free electrons' plasma energy is 5.58 eV (7.0 along a, 4.8 perpendicular to the ab plane and 4.7 along b). The plasmon is given for light polarised in the direction in which the crystal conducts best. With the transitions between bands, the lowest plasmon lies at 12.07 eV, where that polarisation's ε₁ rises through zero and ε₂, with the free electrons' part, is 0.70.", "For light polarised in the direction in which the crystal conducts best, the ε₂ of the transitions between bands is already over 1 at 0.3 eV, the lowest energy that is looked at, so no onset is given. A clear window, in which it stays under 1 just above the plasmon, is looked for only where the plasmon lies under 5 eV.", "At 633 nm, depending on the polarisation, the reflectance runs from 73 to 78%, a contrast of 5 points.", "The absorption of a small sphere of it in water has no strong, clear peak between 0.5 and 5 eV, but rises to 96 μm² per μm³ by 5 eV. The sphere's plasmon needs ε₁ near −3.5 and a small ε₂.", "From 0.57 eV to 0.93 eV, ε₁ is negative for one polarisation and positive for another. But to count as hyperbolic it has to be larger in size than ε₂ in both, and no such range is 0.05 eV wide. Within that stretch it comes nearest at 0.84 eV, where ε is −54 + 66i at 3° from a and 4.1 + 79i nearly perpendicular to the ab plane."]}, "run_times": {"this_property": ["r²SCAN single point with independent-particle optics (13 atoms, 375 k-points, 143 bands, k·p interpolation between the k-points): 67 s on 16 vCPUs (AMD EPYC)."]}}